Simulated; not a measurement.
{"formula": "BaTi(AsO4)2", "space_group": "C2/m", "property": "relaxed structure and formation energy", "method": {"name": "r²SCAN", "program": "dft", "known_error": "On oxides and halides in our tests, it missed measured formation enthalpies by 0.07 eV per atom and volumes by 1% on average. Its competing phases and elements may have used one too. Put on one zero, their energies agreed within 0.13 meV per atom in nine of ten, but about one magnetic run in fifty ended in another state."}, "notes": ["The hull is built from a list of measured and predicted phases of these elements, in the same method. Most of those were relaxed by a learned potential and then loosely by DFT, which in a few left the potential's cell as it was.", "In our tests the cohesive energies of 22 transition metals missed by 0.4 eV per atom on average, and a compound carries its elements' errors in proportion.", "A label such as O1 counts that element's sites, in the structure's order.", "The formation energy is relative to bcc Ba, ω-Ti (lower in r²SCAN than its usual form), black As (not its usual form) and O₂ molecules.", "Our list of phases has no other structure of this formula, so none was compared.", "The relaxed crystal is itself among the listed phases, one from the Materials Project.", "In a wide-gap oxide of Ti, V, Nb, Ta, Mo or W, the gap in r²SCAN is typically 0 to 15% below the measured edge of absorption, by our tests."], "caution": "Some of these results are doubtful; see the notes after them.", "structure": {"cell": {"a": 8.374, "b": 5.444, "c": 7.82, "beta": 94.44}, "sites": [["Ba", "2a", 0, 0, 0], ["Ti", "2c", 0, 0, 0.5], ["As", "4i", 0.3702, 0, 0.7053], ["O", "4i", 0.226, 0, 0.5433], ["O", "4i", 0.3118, 0, 0.9032], ["O", "8j", 0.0134, 0.2477, 0.3175]], "relaxed_in": "r²SCAN", "before_relaxation": {"source": "a calculated one from the Materials Project", "space_group": "C2/m", "cell": {"a": 8.611, "b": 5.51, "c": 7.991, "beta": 93.21}, "sites": [["Ba", "2a", 0, 0, 0], ["Ti", "2c", 0, 0, 0.5], ["As", "4i", 0.364, 0, 0.7028], ["O", "4i", 0.2204, 0, 0.5459], ["O", "4i", 0.3064, 0, 0.9017], ["O", "8j", 0.0201, 0.2466, 0.3201]]}}, "values": {"formation_energy_eV_per_atom": -2.287, "energy_above_hull_meV_per_atom": 0, "cohesive_energy_eV_per_atom": 5.22, "band_gap_eV": 3.04, "gap_is_direct": false, "least_direct_gap_eV": 3.06, "density_g_per_cm3": 4.33, "volume_Å3_per_atom": 14.81, "magnetic_order": "none", "dimensions_of_bonding": 3, "is_polar": false, "nearest_neighbours_Å": {"As–O": 1.66, "Ti–O": 1.9, "Ba–O": 2.77}, "neighbours": {"Ba": "10 O (2 at 2.77, 4 at 2.82 and 4 at 3.21 Å)", "Ti": "6 O (2 at 1.90 and 4 at 1.97 Å) [TiO₆ octahedron, angles 86 to 94°]", "As": "4 O (1 at 1.66, 1 at 1.68 and 2 at 1.70 Å) [AsO₄ tetrahedron, angles 108 to 117°]", "O1": "1 As at 1.68 Å and 1 Ti at 1.90 Å (As–O–Ti 142°)", "O2": "1 As at 1.66 Å and 3 Ba (1 at 2.77 and 2 at 3.21 Å)", "O3": "1 As at 1.70 Å, 1 Ti at 1.97 Å (As–O–Ti 134°) and 1 Ba at 2.82 Å"}, "shortest_distances_of_other_pairs_Å": {"Ba–Ti": 3.91}, "lowest_mixture_of_other_formulas": [{"formula": "BaAs2O6", "space_group": "P6_3/mcm", "share_of_atoms": 0.75, "formation_energy_eV_per_atom": -1.915, "structure_is_by_analogy": true}, {"formula": "TiO2", "space_group": "I4_1/amd", "share_of_atoms": 0.25, "formation_energy_eV_per_atom": -3.326, "structure_is_from": "the Materials Project"}], "energy_above_that_mixture_meV_per_atom": -19}, "notes_on_the_results": {"notes": ["A learned potential took the relaxation's first steps, and DFT finished it. Its relaxation looked for no distortion of lower symmetry, except any that an order of spins or orbitals brings. A separate calculation of its harmonic phonons, in the same method, gave an imaginary mode. That may mean that the crystal would distort at 0 K. These values are for the structure as given.", "Through its 10 O, Ba shares edges with 6 Ba, 2 Ti and 4 As, and corners with 2 As. Through its 6 O, Ti shares edges with 2 Ba, and corners with 6 As. Through its 4 O, As shares edges with 2 Ba, and corners with 1 Ba and 3 Ti.", "The TiO₂ in the mixture lies 14 meV per atom below its usual form, which is in space group P4_2/mnm (COD 9001681).", "No moments survive from a start with parallel spins.", "The band gap is indirect, from the zone-boundary point k = (1, 0, 0) to the zone-boundary point k = (1, 0, −0.5). The least direct gap lies at the zone-boundary point k = (1, 0, 0). Here k is in the reciprocal axes of the conventional cell."]}, "run_times": {"relaxation_and_ground_state": ["r²SCAN single point, 2 runs (12 atoms): 17 s (48 k-points, spin-polarised) and 23 s (240 k-points) on 4 vCPUs (AMD EPYC).", "r²SCAN relaxation (12 atoms, 48 k-points, 6 steps): 16 s on 4 vCPUs (AMD EPYC).", "r²SCAN single point with band energies (12 atoms, 48 k-points, bands at 116 k-points): 8 s on 16 vCPUs (AMD EPYC).", "r²SCAN single point with band energies (12 atoms, 48 k-points, bands at 31 k-points): 15 s on 4 vCPUs (AMD EPYC).", "Together these used 6.9 vCPU-minutes."]}}